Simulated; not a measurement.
{"formula": "Hf2IrPt", "space_group": "Cmcm", "property": "electric field gradients and quadrupole couplings", "method": {"name": "r²SCAN", "program": "dft", "known_error": "These runs use's own PAW data, which differ from the ground state's."}, "notes": ["The gradients are for atoms at rest. Vzz is the tensor's principal value of largest size. A coupling is the size of eQVzz/h, for the isotope's tabulated quadrupole moment Q (Stone, IAEA, INDC(NDS)-0833, 2021). A site's number counts its element's sites in the structure's order.", "Spin–orbit coupling is left out, which can move the gradients at and beside Hf, Ir and Pt. In our tests it moved some heavy elements' by next to nothing, and Bi's in Bi₂Se₃ by over half.", "We haven't compared a gradient at Pt with measurement, so the known error doesn't cover it."], "caution": "Some of these results are doubtful; see the notes after them.", "structure": {"cell": {"a": 3.527, "b": 19.392, "c": 4.284}, "sites": [["Hf", "4c", 0, 0.0634, 0.25], ["Hf", "4c", 0, 0.8035, 0.25], ["Ir", "4c", 0, 0.6668, 0.25], ["Pt", "4c", 0, 0.4451, 0.25]], "relaxed_in": "r²SCAN", "starting_structure": "a calculated one from the Open Quantum Materials Database"}, "values": {"sites": {"Hf1": {"Vzz_1e21_V_per_m2": 7.77, "asymmetry": 0.17, "isotope": "177Hf", "quadrupole_coupling_size_MHz": 633, "highest_NQR_line_MHz": 135}, "Hf2": {"Vzz_1e21_V_per_m2": -6.9, "asymmetry": 0.49, "isotope": "177Hf", "quadrupole_coupling_size_MHz": 562, "highest_NQR_line_MHz": 117}, "Ir": {"Vzz_1e21_V_per_m2": -13.9, "asymmetry": 0.81, "Vzz_axis": "along c", "isotope": "191Ir", "quadrupole_coupling_size_MHz": 275, "highest_NQR_line_MHz": 152}, "Pt": {"Vzz_1e21_V_per_m2": 8.29, "asymmetry": 0.98}}}, "ground_state": {"method": "r²SCAN", "program": "dft", "energy_above_hull_meV_per_atom": 66, "magnetic_order": "none"}, "notes_on_the_results": {"notes": ["By Löwdin's projections in the DFT code, Ir's d orbitals hold 8.02 electrons, and dxy + dx²−y² − (dxz + dyz)/2 − dz² is +0.02, with z along the axis of Vzz. These counts move charge from anions to cations, so they compare only between sites with like neighbours, and to about 0.03 electron. A positive imbalance makes Vzz more positive, but uneven p orbitals, which aren't counted, often outweigh it.", "The gradient at Pt is what is left of large parts that cancel.", "The gradient at Ir is less sure than the known error says.", "At Hf1, Hf2 and Pt, a coarser mesh of k-points may change the gradient by up to a quarter, or by 0.04 × 10²¹ V/m² where it is small.", "Where the asymmetry is near 1, Vzz's sign and axis say little."]}, "run_times": {"this_property": ["r²SCAN single point with electric field gradients (8 atoms, 2,750 k-points): 65 s on 16 vCPUs (Intel Xeon).", "r²SCAN single point with electric field gradients on a coarser k-mesh as a check (8 atoms, 1,404 k-points): 2.7 min on 4 vCPUs (Intel Xeon).", "r²SCAN single point (8 atoms, 640 k-points): 42 s on 4 vCPUs (AMD EPYC).", "Together these used 31 vCPU-minutes."]}}